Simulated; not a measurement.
{"formula": "CsLiCdP2O7", "space_group": "Pmc2_1", "property": "Bader charges", "method": {"name": "r²SCAN, with Bader's analysis of the density", "program": "our DFT code", "known_error": "In our tests on over 100 crystals, our DFT code's and VASP's mean charges of an element differed by 0.01 e in the median, and by about 0.3 e at most, in perchlorates, where our DFT code's match a calculation with all the electrons."}, "notes": ["Sites are numbered by element in the order of the structure's list, and are given only where an element's atoms differ by 0.05 e or more.", "A Bader charge is not an oxidation state: in a salt it's usually smaller, and in an alloy it also counts how the atoms share the space.", "Our own script averages the atoms' charges, and gives any maximum of the density on a bond between two like atoms of a non-metal or metalloid to those atoms.", "The remaining notes are on the crystal's structure and ground state.", "The gap in r²SCAN is typically 20 to 30% too narrow, by our tests."], "values": {"mean_charges_e": {"Cs": 0.91, "Li": 0.9, "Cd": 1.41, "P": 3.86, "O": -1.56}, "charges_of_unlike_sites_e": {"O1": -1.62, "O2": -1.62, "O3": -1.54, "O4": -1.57, "O5": -1.56, "O6": -1.55, "O7": -1.58, "O8": -1.53}, "mean_basin_volumes_Å3": {"Cs": 35.9, "Li": 3.0, "Cd": 15.6, "P": 2.9, "O": 17.0}}, "structure": {"cell": {"a": 12.69, "b": 5.341, "c": 10.612}, "sites": [["Cs", "2a", 0, 0.0204, 0], ["Cs", "2b", 0.5, 0.4758, 0.2561], ["Li", "4c", 0.25, 0.479, 0.0134], ["Cd", "4c", 0.249, 0.0845, 0.7238], ["P", "4c", 0.1178, 0.4683, 0.2558], ["P", "4c", 0.3817, 0.0122, 0.498], ["O", "2a", 0, 0.4534, 0.8007], ["O", "2b", 0.5, 0.0637, 0.0414], ["O", "4c", 0.1202, 0.1848, 0.2571], ["O", "4c", 0.1379, 0.4106, 0.6278], ["O", "4c", 0.1894, 0.4064, 0.8527], ["O", "4c", 0.3123, 0.1735, 0.0694], ["O", "4c", 0.3594, 0.2746, 0.5469], ["O", "4c", 0.379, 0.0144, 0.8558]], "relaxed_in": "r²SCAN", "starting_structure": "a calculated one from the Materials Cloud three-dimensional crystals database, as copied in the data set Massive Atomic Diversity"}, "ground_state": {"method": "r²SCAN", "program": "our DFT code", "energy_above_hull_meV_per_atom": 0, "magnetic_order": "none"}, "run_times": {"this_property": ["Our DFT code, r²SCAN single point with Bader charges (48 atoms, 60 k-points): 53 s on 16 vCPUs (AMD EPYC)."]}}